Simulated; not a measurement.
{"defect": "a vacancy of O", "place": "3.8 Å from the electrode's outer plane at interface 1, in the amorphous HfO₂", "stack": "amorphous HfO₂ between TaN(001) electrodes", "series": ["A vacancy of O, in a stack of amorphous HfO₂ between TaN(001) electrodes, by its depth"], "model": "The clean cell has 301 atoms and an area of 126 Å², with sides of 11.2 and 11.2 Å. It repeats the electrode and the oxide with no vacuum, so it's a shorted capacitor with two interfaces, whose outer planes of metal are 18.6 Å apart. The electrode is 5 atomic planes of stoichiometric rock-salt TaN(001). It has r²SCAN's lattice. The oxide has its exact formula, with no further oxygen for the electrode. So thin a glass lies partly in layers along the electrodes. The learned potential PET-MAD melted the oxide and cooled it over 19 ps to its bulk's density, with springs that kept the electrode whole and the layers from mixing. r²SCAN took the lowest of 3 such stacks, moved oxygen between its faces and its middle to let out a frozen charge, tried 28 local disturbances on it (none of the last round lowered it by over 0.06 eV), and relaxed its atoms and period. It is one model, and a real interface has many structures. A barrier comes from a straight line through the oxide's inner potentials, extended towards the metal, though in a glass they can bend. ", "method": "Plane-wave PAW DFT, with waves that fade out about a cutoff of 510 eV and end at 561, a shifted 2×2×1 k-mesh and 0.2 eV of Gaussian smearing, extrapolated to none. The meta-GGA r²SCAN and the screened hybrid HSE06 each relaxed all the atoms, and the meta-GGA LAK is a single point on r²SCAN's structures. Each functional's last run had a search for lower electronic states, and a free spin unless a note says otherwise. A hybrid gives the oxide the widest gap of these, and is the least suited to the metal. The learned potential PET-MAD relaxed 8 starts at this site. r²SCAN relaxed 1 of the resulting forms and the unrelaxed site, and then the lowest with its ions moved as for a higher and a lower charge. HSE06 began from r²SCAN's lowest, from any near rival of another charge, from the unrelaxed site, and with those moves if a level lay near the Fermi level. Before r²SCAN's lowest form was chosen, another learned potential relaxed 64 distortions of the best so far, and r²SCAN relaxed 2 of the new forms that it gave. The lattice is the clean stack's. Every formation energy includes r²SCAN's step to a 4×4×1 mesh, which is +0.00 eV. The oxide's band edges are its bulk's in the same functional, lined up by the potential at its inner atoms. A glass's lie in the tails of its bands. The cell is neutral, so any charge on the defect comes from the electrodes, whose Fermi level sets it. Every value is for this cell's 8.0 × 10¹³ defects per cm², with no correction to a lone defect. Inside the oxide that density favours smaller charges, lowers a positive defect's levels and raises a negative one's. No value has vibrations or temperature.", "known_errors": "Against 10 measured barriers for electrons, in stacks with stoichiometric interfaces, HSE06 was 1.34 eV off on average (42% of their size), mostly too low. That failed our check, as it did no better between like cases than predicting no change. Against 8 measured barriers for electrons, in stacks with oxidised interfaces, HSE06 was 0.80 eV off on average (25% of their size), mostly too low. That failed our check, as it did no better between like cases than predicting no change. A defect's shift of the barrier had the measured sign in 9 of 9 cases in HSE06, as a median over sites, though 7 of those medians were under 0.1 eV. No formation energy or size of a shift was checked. Where this model's barriers differ from a real gate's, a defect inside the oxide can take another charge there, and its energy differs by about its charge times that. In r²SCAN, doubling the cell's area (at one k-point) lowered the formation energies of charged defects inside the oxide by 0.07 to 0.21 eV in HfO₂ (four cases, averaging 3.5% of their mean size) and by 0.4 to 0.5 eV in SiO₂ (three, 23%). It moved two in amorphous Al₂O₃ by −0.1 and +0.7 eV, the second of which had rebuilt the small cell's glass, and two at an interface by up to 0.06 eV. A harder search, from other random starts, agreed within 0.02 eV in 22 of 23 sampled cases, and lowered one O vacancy in a glass by 1.4 eV (23%). Both used only PET-MAD. Further starts from another learned potential lowered 5 of 50 cases by over 0.1 eV, by a median of 0.4 eV (19%) and up to 4.8, and the method says whether this case had those. No search annealed, so a lower form can still be missed, above all in a glass.", "conventions": "A formation energy exchanges atoms with O₂ molecules. Edges and peaks count from the Fermi level, and the near atoms' places from the defect, with z rising through the oxide from interface 1 to 2. The barrier runs from the Fermi level to the oxide's conduction edge, and HSE06's is for its own relaxed stack. The bands' shift fades towards a far electrode because the two are shorted. The barrier's shift follows that of the bands back to the nearer interface, and a positive one raises the electrode's effective work function. A peak is one in the density of Kohn–Sham states on the oxide's atoms near the defect, between −5 and +2.8 eV, and isn't a charge transition level. An orbital of both spins that lay wholly on those atoms would count as two states. The energy of moving this site's O atom elsewhere is the vacancy's formation energy plus that of the O in its new place, in a separate cell with r²SCAN's structure, so the two don't interact. A negative scavenging energy means that the electrode's interior would take it. An O that is added at the interface often takes another's site and pushes that one along it or into the oxide, so its energy depends on this model's structure.", "the_site_in_the_clean_stack_in_r²SCAN": [{"atom": "O161", "bonds_angstrom": ["Hf 2.04", "Hf 2.05", "Hf 2.14"], "bader_charge": -1.31}], "formation_energy_eV": {"HSE06": 5.81, "LAK": 5.97, "r²SCAN": 6.04}, "scavenging_energies_eV": {"between the electrode's inner atoms": {"HSE06": 5.28, "LAK": 4.86, "r²SCAN": 5.02}, "in a vacancy of N that the electrode already has": {"HSE06": 4.28, "LAK": 4.57, "r²SCAN": 4.13}}, "moving_its_O_to_the_nearer_interface_eV": {"HSE06": 0.77, "LAK": 0.69, "r²SCAN": 0.74}, "shift_of_that_barrier_eV": {"HSE06": -0.05, "LAK": -0.02, "r²SCAN": -0.02}, "agreement_of_the_functionals": {"formation_energy": "the same sign in all, with a spread of 0.23 eV, or 4% of its mean size", "shift_of_the_barrier": "within 0.02 eV of zero in some, with a spread of 0.03 eV"}, "relaxed_structure": {"HSE06": {"bonds_angstrom": {"Hf186": {"O205": 2.06, "O252": 2.15, "O135": 2.22, "O258": 2.24, "O229": 2.24, "O233": 2.25, "O276": 2.42}, "Hf284": {"O139": 2.06, "O231": 2.13, "O258": 2.14, "O212": 2.2, "O295": 2.21, "O163": 2.29}, "Hf265": {"O293": 2.02, "O205": 2.08, "O212": 2.28, "O181": 2.29, "N105": 2.33, "O233": 2.58}}, "distances_across_the_vacancy_angstrom": {"Hf186–Hf265": {"now": 3.09, "clean": 3.18}, "Hf186–Hf284": {"now": 3.27, "clean": 3.33}, "Hf284–Hf265": {"now": 3.58, "clean": 3.69}}, "largest_move_of_a_host_atom_angstrom": {"within 5 Å": 0.15, "beyond": 0.09}, "near_atoms_angstrom": {"Hf186": [-0.78, -0.6, 1.76], "Hf284": [-0.45, 1.95, -0.27], "Hf265": [-0.84, -1.49, -1.2], "O258": [0.06, 1.48, 1.76], "O212": [-1.45, 0.64, -1.73], "O293": [1.02, -1.13, -1.9], "O205": [-0.6, -2.35, 0.68], "O233": [-2.6, -0.56, 0.44], "O276": [1.59, -0.66, 2.27], "O163": [1.71, 2.5, 0.23], "Hf206": [2.3, 1.3, 1.87], "O208": [2.42, -2.22, 0.13], "O139": [-2.35, 2.34, 0.44], "Hf272": [2.96, -0.78, -1.36], "O250": [3.33, 0.16, 0.44], "O229": [-2.18, 0.77, 2.84], "O231": [0.25, 3.21, -1.84], "O252": [-0.34, -0.23, 3.82], "N105": [-1.16, -1.61, -3.51], "O295": [-0.44, 3.97, 0.63], "O135": [-2.23, -1.85, 2.87], "O181": [-0.81, -3.71, -1.75]}}, "r²SCAN": {"bonds_angstrom": {"Hf186": {"O205": 2.06, "O252": 2.14, "O135": 2.22, "O258": 2.24, "O229": 2.25, "O233": 2.26, "O276": 2.41}, "Hf284": {"O139": 2.05, "O231": 2.12, "O258": 2.14, "O212": 2.2, "O295": 2.22, "O163": 2.32}, "Hf265": {"O293": 2.02, "O205": 2.08, "O212": 2.28, "O181": 2.29, "N105": 2.31, "O233": 2.57}}, "distances_across_the_vacancy_angstrom": {"Hf186–Hf265": {"now": 3.09, "clean": 3.17}, "Hf186–Hf284": {"now": 3.27, "clean": 3.32}, "Hf284–Hf265": {"now": 3.59, "clean": 3.7}}, "largest_move_of_a_host_atom_angstrom": {"within 5 Å": 0.16, "beyond": 0.04}}}, "other_minima_without_the_electronic_search": {"HSE06": [{"eV_higher": 0.63, "spin_in_the_oxide_muB": 0.1}], "r²SCAN": [{"eV_higher": 0.66}, {"eV_higher": 0.71, "spin_in_the_oxide_muB": 0.9}]}, "electrons": {"HSE06": {"oxide_edges_nearest_the_defect_in_the_clean_stack_eV": {"valence": -4.29}, "those_edges_as_the_layer_of_defects_shifts_them_eV": {"valence": -4.29}, "peaks_that_it_adds_in_that_gap": [{"eV": -1.09, "state": "filled", "states_on_the_near_atoms": 1.6, "mostly_on": ["Hf186", "Hf284", "Hf265"]}, {"eV": 1.01, "state": "empty", "states_on_the_near_atoms": 0.5, "mostly_on": ["Hf284", "Hf186", "O258"]}], "bader_electrons_gained_by_the_electrode": 0.01, "bader_charges": {"Hf186": 2.19, "Hf284": 2.43, "Hf265": 2.31}, "their_changes_from_the_clean_stack": {"Hf186": -0.54, "Hf284": -0.35, "Hf265": -0.27}, "spin_on_the_near_atoms_muB": 0.0, "shift_of_the_oxide's_bands_eV_by_distance_from_that_interface": {"5 Å": 0.0, "8 Å": -0.03, "10 Å": -0.03, "12 Å": -0.03, "15 Å": -0.02}}, "LAK": {"oxide_edges_nearest_the_defect_in_the_clean_stack_eV": {"valence": -3.67}, "those_edges_as_the_layer_of_defects_shifts_them_eV": {"valence": -3.66}, "peaks_that_it_adds_in_that_gap": [{"eV": -0.9, "state": "filled", "states_on_the_near_atoms": 1.6, "mostly_on": ["Hf186", "Hf284", "Hf265"]}, {"eV": 0.67, "state": "empty", "states_on_the_near_atoms": 0.7, "mostly_on": ["Hf186", "Hf284"]}], "bader_electrons_gained_by_the_electrode": 0.01, "bader_charges": {"Hf186": 2.17, "Hf284": 2.42, "Hf265": 2.33}, "their_changes_from_the_clean_stack": {"Hf186": -0.57, "Hf284": -0.35, "Hf265": -0.24}, "spin_on_the_near_atoms_muB": 0.0, "shift_of_the_oxide's_bands_eV_by_distance_from_that_interface": {"5 Å": 0.0, "8 Å": -0.01, "10 Å": -0.01, "12 Å": -0.01, "15 Å": -0.01}}, "r²SCAN": {"oxide_edges_nearest_the_defect_in_the_clean_stack_eV": {"valence": -3.54}, "those_edges_as_the_layer_of_defects_shifts_them_eV": {"valence": -3.53}, "peaks_that_it_adds_in_that_gap": [{"eV": -0.79, "state": "filled", "states_on_the_near_atoms": 1.6, "mostly_on": ["Hf186", "Hf284", "Hf265"]}, {"eV": 0.63, "state": "empty", "states_on_the_near_atoms": 0.6, "mostly_on": ["Hf284", "Hf186", "O258"]}], "bader_electrons_gained_by_the_electrode": 0.02, "bader_charges": {"Hf186": 2.17, "Hf284": 2.38, "Hf265": 2.27}, "their_changes_from_the_clean_stack": {"Hf186": -0.52, "Hf284": -0.35, "Hf265": -0.25}, "spin_on_the_near_atoms_muB": 0.0, "shift_of_the_oxide's_bands_eV_by_distance_from_that_interface": {"5 Å": 0.0, "8 Å": -0.02, "10 Å": -0.01, "12 Å": -0.01, "15 Å": -0.01}}}, "run_times": ["search of the defect's forms with the learned potential PET-MAD, 5 runs (300 to 302 atoms): 178 to 529 s each on 16 vCPUs (AMD EPYC, Intel Xeon).", "relaxation with r²SCAN, 25 runs (300 to 302 atoms): 140 to 2,174 s each on 32 vCPUs (AMD EPYC, Intel Xeon).", "single point with r²SCAN, 13 runs (300 to 302 atoms): 437 to 3,137 s each on 32 vCPUs (AMD EPYC, Intel Xeon).", "relaxations with a learned potential, and not DFT, 5 runs (300 to 302 atoms): 7 to 15 s each on one shared H100.", "single point with HSE06, 5 runs (300 to 302 atoms): 286 to 391 s each on one H200.", "relaxation with HSE06, 6 runs (300 to 301 atoms): 71 to 507 s each on one H100.", "single point with HSE06, 2 runs (300 to 302 atoms): 314 to 387 s each on one H100.", "single point with LAK, 7 runs (300 to 302 atoms): 1,322 to 12,575 s each on 32 vCPUs (AMD EPYC, Intel Xeon).", "survey of an interstitial's places with the learned potential PET-MAD, 2 runs (302 atoms): 154 to 174 s each on 16 vCPUs (AMD EPYC, Intel Xeon).", "single point with PBEsol, 5 runs (300 to 302 atoms): 747 to 2,204 s each on 32 vCPUs (AMD EPYC, Intel Xeon)."]}